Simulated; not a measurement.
{"material": "amorphous Hf₅₇Si₂₄Zr₁₃Al₆ oxide", "family": "amorphous high-κ oxides", "design": {"base": "Hf", "second": "Si", "second_percent": 24, "third": "Zr", "third_percent": 13, "fourth": "Al", "fourth_percent": 6, "nitrogen": 0}, "nominal_atomic_percent": {"Al": 2.02, "Hf": 19.19, "O": 66.33, "Si": 8.08, "Zr": 4.38}, "method": "One cell of this glass, which learned potentials quenched from the melt and DFT then relaxed. One cell's values scatter about the glass's. Springs kept the hot anions from pairing. So fast a quench leaves more disorder than a real glass has, and the composition may really crystallise or unmix. VASP then calculated the cells in r²SCAN+rVV10 at one k-point, without spin. A cell counts as relaxed if no force is over 0.15 eV/Å. A learned potential proposes how the ions follow a strain or a field, and directions in which it slides are pinned. That can leave one cell's modulus a fifth too high. The moduli are Voigt's averages, an upper bound. Neighbours are counted within 1.32 times the cation's usual distance to its three nearest anions, and their means are over the cations. The mean bond length averages each kind of bond's median. The formation energy is from the elements' crystals and molecules, whose runs had their own cutoff and k-meshes, with no correction. The electrons' responses are plain r²SCAN's. The spectrum is of independent electrons on a finer mesh, with the empty bands raised by HSE06's shift. Tauc's line is fitted where α is 30,000 to 200,000 per cm, and no gap is given where it ends well below the cells' lowest transitions. The index is at 633 nm, from ε∞ in a finite field, with that spectrum's dispersion.", "check_against_measurements": {"summary": "Against measurements on dense films and bulk glasses of oxides and oxynitrides, this method's mean error, and its root-mean-square error in a change, were: density 1% low and 5% (45 cases); Young's modulus 18% low and 21% (29 cases); index 1% high and 3% (34 cases); dielectric constant κ 3% low and 37% (76 cases); Tauc gap 13% low and 23% (31 cases, and 1 with no value). Over amorphous materials of all sorts, they were 1% high and 2% for 50 bond lengths, and 1% high and 13% for 53 coordination numbers. No formation energy or thermal conductivity was compared.", "properties": {"density": {"bar": "met", "least_change_taken_as_resolved": "12%"}, "Young's modulus": {"bar": "missed, with an error in a change of 21% (23% among films), against a bar of 11% and 64% for predicting no change", "least_change_taken_as_resolved": "26%"}, "refractive index": {"bar": "missed, with an error in a change of 4.1% among films, against a bar of 3.5% and 19% for predicting no change", "least_change_taken_as_resolved": "7%"}, "dielectric constant κ": {"bar": "missed, with an error in a change of 37% (45% among films), against a bar of 15% and 90% for predicting no change", "least_change_taken_as_resolved": "57%"}, "Tauc gap": {"bar": "missed, with an error in a change of 23%, against a bar of 9% and 39% for predicting no change", "least_change_taken_as_resolved": "26%"}, "mean bond length": {"bar": "missed, with an error in a change of 2.7% among films, against a bar of 2% and 22% for predicting no change", "least_change_taken_as_resolved": "4%"}, "mean coordination number": {"bar": "missed, with an error in a change of 13% (15% among films), against a bar of 10% and 69% for predicting no change", "least_change_taken_as_resolved": "17%"}}}, "atoms_in_the_cell": {"Al": 2, "Hf": 19, "O": 65, "Si": 8, "Zr": 4}, "density_g_per_cm3": 6.778, "youngs_modulus_gpa": 142.21, "mean_coordination": 5.667, "mean_bond_length_angstrom": 2.019, "formation_energy_ev_per_atom": -3.48, "static_dielectric_constant": 13.452, "refractive_index": 1.93, "tauc_gap_ev": 5.637, "bulk_modulus_gpa": 102.863, "shear_modulus_gpa": 56.007, "electronic_dielectric_constant": 3.63, "hse06_gap_between_levels_at_gamma_ev": 5.608, "failures": [], "structure_from_the_learned_potential": {"cubic_cell_side_angstrom": 10.781, "positions_angstrom": {"Al": [[7.195, 6.962, 0.398], [7.336, 6.936, 5.29]], "Hf": [[7.802, 10.756, 6.733], [10.193, 1.098, 10.712], [6.243, 2.248, 9.637], [1.357, 1.631, 8.379], [1.611, 10.76, 5.131], [9.302, 9.007, 1.102], [4.784, 9.67, 4.672], [1.755, 7.452, 6.635], [9.754, 5.234, 5.069], [0.886, 3.213, 3.055], [10.669, 6.145, 1.448], [5.462, 0.988, 2.032], [9.965, 8.824, 4.256], [3.987, 2.609, 4.509], [3.531, 4.149, 7.817], [4.548, 5.063, 10.611], [6.455, 4.908, 3.036], [6.743, 9.829, 9.688], [9.225, 3.891, 8.966]], "O": [[4.821, 0.865, 4.081], [4.577, 5.816, 4.223], [2.715, 6.826, 2.553], [0.286, 10.16, 0.861], [1.753, 3.415, 7.658], [4.056, 6.986, 0.232], [6.938, 0.84, 8.456], [8.885, 6.788, 0.946], [10.1, 2.063, 8.85], [0.467, 7.672, 8.147], [2.062, 1.78, 4.09], [3.094, 0.667, 8.548], [5.091, 9.62, 8.523], [8.869, 5.85, 8.968], [7.107, 8.753, 0.833], [9.033, 9.427, 5.871], [1.395, 7.05, 0.307], [2.675, 4.224, 3.721], [3.464, 1.165, 1.687], [2.631, 9.146, 0.862], [1.41, 2.401, 10.291], [8.298, 9.133, 2.947], [7.233, 3.792, 8.564], [9.035, 7.049, 4.509], [7.47, 5.204, 4.688], [3.705, 7.975, 5.508], [9.716, 3.843, 6.889], [8.148, 6.737, 6.856], [4.476, 4.961, 1.887], [6.358, 8.107, 4.306], [2.591, 4.749, 9.842], [8.279, 9.564, 8.324], [7.113, 7.643, 9.404], [9.986, 8.334, 10.104], [2.606, 8.839, 8.211], [3.413, 10.416, 6.276], [8.644, 1.599, 6.003], [8.038, 4.099, 2.175], [6.153, 10.243, 5.921], [4.785, 5.629, 8.629], [3.178, 5.828, 6.554], [0.504, 6.125, 5.854], [0.476, 1.326, 6.429], [10.655, 4.604, 10.363], [5.5, 3.202, 3.43], [10.587, 5.078, 3.18], [10.356, 3.132, 4.65], [5.831, 6.503, 6.385], [2.825, 9.952, 3.698], [4.358, 3.168, 6.321], [0.31, 1.806, 1.782], [4.556, 3.177, 9.352], [1.497, 4.383, 1.411], [0.925, 8.868, 5.536], [6.079, 2.94, 0.823], [0.522, 10.709, 9.256], [8.518, 2.622, 10.768], [7.488, 1.425, 2.253], [10.666, 7.946, 2.399], [5.826, 0.503, 0.029], [6.501, 5.468, 10.567], [0.258, 10.533, 3.672], [8.654, 10.647, 0.019], [6.551, 6.879, 2.182], [5.586, 9.707, 2.647]], "Si": [[10.009, 2.401, 6.083], [7.645, 2.757, 1.388], [6.756, 8.509, 2.66], [2.795, 7.53, 1.04], [4.388, 6.528, 5.702], [3.465, 5.466, 3.029], [1.379, 3.996, 10.603], [3.676, 10.081, 7.913]], "Zr": [[1.895, 0.038, 2.098], [6.767, 5.886, 8.333], [9.214, 7.776, 8.253], [1.134, 8.904, 9.831]]}}, "structure_relaxed_by_dft": {"cubic_cell_side_angstrom": 10.753, "positions_angstrom": {"Al": [[7.192, 6.94, 0.39], [7.312, 6.919, 5.262]], "Hf": [[7.78, 10.704, 6.724], [10.167, 1.098, 10.684], [6.239, 2.236, 9.609], [1.351, 1.63, 8.359], [1.605, 10.728, 5.12], [9.29, 8.984, 1.098], [4.768, 9.639, 4.643], [1.746, 7.425, 6.615], [9.688, 5.211, 5.063], [0.881, 3.211, 3.058], [10.654, 6.125, 1.458], [5.449, 1.033, 2.051], [9.944, 8.78, 4.257], [3.967, 2.598, 4.505], [3.521, 4.143, 7.803], [4.563, 5.019, 10.586], [6.427, 4.892, 3.01], [6.723, 9.802, 9.683], [9.209, 3.896, 8.95]], "O": [[4.799, 0.859, 4.081], [4.57, 5.798, 4.217], [2.702, 6.818, 2.555], [0.285, 10.134, 0.852], [1.732, 3.418, 7.637], [4.062, 6.953, 0.236], [6.909, 0.831, 8.419], [8.877, 6.788, 0.947], [10.07, 2.058, 8.816], [0.468, 7.64, 8.125], [2.051, 1.767, 4.071], [3.087, 0.667, 8.535], [5.079, 9.586, 8.504], [8.856, 5.844, 8.936], [7.085, 8.728, 0.836], [9.004, 9.29, 5.933], [1.395, 7.041, 0.306], [2.661, 4.217, 3.736], [3.451, 1.213, 1.687], [2.639, 9.134, 0.867], [1.398, 2.39, 10.27], [8.283, 9.124, 2.947], [7.216, 3.784, 8.54], [8.983, 7.015, 4.443], [7.421, 5.174, 4.674], [3.68, 7.96, 5.484], [9.674, 3.825, 6.87], [8.157, 6.659, 6.803], [4.453, 4.941, 1.885], [6.328, 8.084, 4.283], [2.596, 4.735, 9.824], [8.257, 9.557, 8.332], [7.099, 7.624, 9.372], [9.95, 8.325, 10.057], [2.599, 8.812, 8.18], [3.406, 10.402, 6.254], [8.628, 1.561, 5.97], [8.038, 4.116, 2.156], [6.134, 10.189, 5.913], [4.776, 5.612, 8.61], [3.172, 5.809, 6.541], [0.473, 6.132, 5.819], [0.483, 1.323, 6.411], [10.629, 4.595, 10.359], [5.47, 3.164, 3.383], [10.558, 5.063, 3.18], [10.324, 3.123, 4.639], [5.818, 6.513, 6.376], [2.817, 9.926, 3.679], [4.355, 3.154, 6.313], [0.294, 1.81, 1.78], [4.548, 3.162, 9.329], [1.513, 4.378, 1.425], [0.917, 8.85, 5.529], [6.066, 2.97, 0.82], [0.51, 10.682, 9.221], [8.49, 2.617, 10.723], [7.482, 1.438, 2.25], [10.656, 7.934, 2.404], [5.822, 0.519, 0.049], [6.509, 5.445, 10.541], [0.243, 10.502, 3.668], [8.621, 10.622, 0.022], [6.535, 6.857, 2.17], [5.577, 9.703, 2.632]], "Si": [[9.979, 2.387, 6.063], [7.638, 2.768, 1.38], [6.74, 8.498, 2.643], [2.802, 7.517, 1.035], [4.376, 6.521, 5.691], [3.447, 5.453, 3.029], [1.384, 3.985, 10.59], [3.669, 10.056, 7.888]], "Zr": [[1.897, 0.052, 2.092], [6.759, 5.863, 8.3], [9.187, 7.779, 8.186], [1.126, 8.877, 9.789]]}}, "run_times": ["melt and quench on the learned potential PET-MAD-S 1.6 (with VASP's single points, to correct its pressure), 6 runs (98 to 101 atoms): 5,400 to 6,821 s each on 4 vCPUs (AMD EPYC).", "r²SCAN+rVV10 relaxation in VASP, 6 runs (98 to 101 atoms): 263 to 671 s each on 16 vCPUs (AMD EPYC, Intel Xeon).", "r²SCAN response to a field in VASP, 4 runs (98 to 101 atoms): 1,091 to 2,741 s each on 16 vCPUs (AMD EPYC, Intel Xeon).", "r²SCAN+rVV10 force constants in VASP, 4 runs (98 to 101 atoms): 597 to 718 s each on 16 vCPUs (AMD EPYC).", "r²SCAN+rVV10 elastic constants in VASP, 5 runs (98 to 101 atoms): 956 to 1,855 s each on 16 vCPUs (AMD EPYC).", "HSE06 levels in VASP, 4 runs (98 to 101 atoms): 223 to 368 s each on 16 vCPUs (AMD EPYC).", "r²SCAN optical spectrum in VASP, 4 runs (98 to 101 atoms): 512 to 1,200 s each on 16 vCPUs (AMD EPYC, Intel Xeon).", "r²SCAN+rVV10 elastic constants in VASP, with no result: 903 s on 16 vCPUs (Intel Xeon)."]}